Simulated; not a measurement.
{"formula": "KAsO2", "space_group": "Pbcm", "property": "electric field gradients and quadrupole couplings", "method": {"name": "r²SCAN", "program": "dft", "known_error": "In our tests on 74 crystals, 83 quadrupole couplings of various elements lay typically 10% from the measured ones, and within 25% four times in five, though small ones can be far off."}, "notes": ["The gradients are for atoms at rest. Vzz is the tensor's principal value of largest size. A coupling is the size of eQVzz/h, for the isotope's tabulated quadrupole moment Q (Stone, IAEA, INDC(NDS)-0833, 2021). A site's number counts its element's sites in the structure's order.", "The remaining notes are on the crystal's structure and ground state.", "The gap in r²SCAN is typically 20 to 30% too narrow, by our tests."], "values": {"sites": {"K": {"Vzz_1e21_V_per_m2": 1.9, "asymmetry": 0.42, "isotope": "39K", "quadrupole_coupling_size_MHz": 2.78, "highest_NQR_line_MHz": 1.43}, "As": {"Vzz_1e21_V_per_m2": -31.8, "asymmetry": 0.29, "Vzz_axis": "at 35° to its shortest bond (to O)", "isotope": "75As", "quadrupole_coupling_size_MHz": 239, "highest_NQR_line_MHz": 121}, "O1": {"Vzz_1e21_V_per_m2": 10.1, "asymmetry": 0.7, "isotope": "17O", "quadrupole_coupling_size_MHz": 6.26, "highest_NQR_line_MHz": 1.74}, "O2": {"Vzz_1e21_V_per_m2": 9.77, "asymmetry": 0.16, "isotope": "17O", "quadrupole_coupling_size_MHz": 6.05, "highest_NQR_line_MHz": 1.8}}}, "structure": {"cell": {"a": 7.189, "b": 7.434, "c": 5.393}, "sites": [["K", "4d", 0.1351, 0.0947, 0.25], ["As", "4d", 0.3535, 0.6245, 0.25], ["O", "4c", 0.765, 0.25, 0], ["O", "4d", 0.2133, 0.4423, 0.25]], "relaxed_in": "r²SCAN", "starting_structure": "a measured one from the Crystallography Open Database"}, "ground_state": {"method": "r²SCAN", "program": "dft", "energy_above_hull_meV_per_atom": 0, "magnetic_order": "none"}, "notes_on_the_results": {"notes": ["By Löwdin's projections, As's p orbital along the axis of Vzz holds 1.00 electrons, and the two across it 0.64 each on average. These counts move charge from anions to cations, so they compare only between sites with like neighbours, and to about 0.03 electron. In our tests such counts followed large changes of a gradient, but not always those of about 10%."]}, "run_times": {"this_property": ["r²SCAN single point with electric field gradients (16 atoms, 144 k-points): 19 s on 4 vCPUs (AMD EPYC).", "r²SCAN single point (16 atoms, 144 k-points): 27 s on 4 vCPUs (AMD EPYC).", "Together these used 3.1 vCPU-minutes."]}}